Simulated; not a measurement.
{"formula": "V2OF5", "space_group": "P1", "property": "Bader charges", "method": {"name": "r²SCAN+U (U = 1 eV on V), with Bader's analysis of the density", "program": "our DFT code", "known_error": "In our tests on over 100 crystals, our DFT code's and VASP's mean charges of an element differed by 0.01 e in the median, and by about 0.3 e at most, in perchlorates, where our DFT code's match a calculation with all the electrons."}, "notes": ["Sites are numbered by element in the order of the structure's list, and are given only where an element's atoms differ by 0.05 e or more.", "A Bader charge is not an oxidation state: in a salt it's usually smaller, and in an alloy it also counts how the atoms share the space.", "Our own script averages the atoms' charges, and gives any maximum of the density on a bond between two like atoms of a non-metal or metalloid to those atoms.", "The remaining notes are on the crystal's structure and ground state.", "In our tests on five chlorides and bromides, the gap in r²SCAN with a U was up to 1.5 eV too narrow. We have tested no fluoride, whose gap may be several eV too narrow.", "r²SCAN+U can choose the wrong magnetic order, or give one to a crystal that really has none."], "caution": "The crystal's structure or ground state is in some doubt; see the notes after the results.", "structure": {"cell": {"a": 5.147, "b": 5.322, "c": 16.953, "alpha": 88.31, "beta": 81.4, "gamma": 61.01}, "sites": [["V", "1a", 0, 0, 0], ["V", "1a", -0.0059, 0.4703, 0.5022], ["V", "1a", 0.2274, 0.4091, 0.12], ["V", "1a", 0.2415, 0.8772, 0.6216], ["V", "1a", 0.4966, 0.2289, 0.7524], ["V", "1a", 0.4992, 0.7697, 0.256], ["V", "1a", 0.7437, 0.6389, 0.8707], ["V", "1a", 0.7411, 0.1187, 0.3726], ["O", "1a", 0.0355, 0.1976, 0.5564], ["O", "1a", 0.0491, 0.6809, 0.065], ["O", "1a", 0.533, 0.9568, 0.8089], ["O", "1a", 0.5633, 0.9164, 0.3294], ["F", "1a", 0.0698, 0.1679, 0.0866], ["F", "1a", 0.0575, 0.6735, 0.586], ["F", "1a", 0.0668, 0.4656, 0.7806], ["F", "1a", 0.0634, 0.9579, 0.2844], ["F", "1a", 0.4216, 0.3052, 0.4611], ["F", "1a", 0.4271, 0.7972, 0.9614], ["F", "1a", 0.4316, 0.5746, 0.1664], ["F", "1a", 0.4286, 0.0809, 0.6583], ["F", "1a", 0.4641, 0.057, 0.1806], ["F", "1a", 0.4713, 0.5474, 0.6857], ["F", "1a", 0.5129, 0.4393, 0.3117], ["F", "1a", 0.5547, 0.4326, 0.8354], ["F", "1a", 0.5774, 0.2124, 0.0358], ["F", "1a", 0.5638, 0.7118, 0.5328], ["F", "1a", 0.9296, 0.3418, 0.4069], ["F", "1a", 0.926, 0.046, 0.7111], ["F", "1a", 0.9231, 0.5279, 0.2133], ["F", "1a", 0.9326, 0.8416, 0.9102], ["F", "1a", 0.9592, 0.8139, 0.4383], ["F", "1a", 0.9745, 0.3223, 0.9334]], "relaxed_in": "r²SCAN+U (U = 1 eV on V)", "starting_structure": "a calculated one from the Materials Project"}, "values": {"mean_charges_e": {"V": 2.24, "O": -0.9, "F": -0.72}, "charges_of_unlike_sites_e": {"V1": 2.19, "V2": 2.29, "V3": 2.29, "V4": 2.19, "V5": 2.3, "V6": 2.29, "V7": 2.19, "V8": 2.18}, "mean_basin_volumes_Å3": {"V": 7.3, "O": 14.9, "F": 14.0}}, "ground_state": {"method": "r²SCAN+U", "program": "our DFT code", "energy_above_hull_meV_per_atom": 1, "magnetic_order": "ferromagnetic", "kind_of_order_is_decided_in_this_method": false}, "notes_on_the_results": {"notes": ["The remaining notes are on the crystal's structure and ground state.", "The magnetic order is undecided, since the lowest states are too close to rank with confidence."]}, "run_times": {"this_property": ["Our DFT code, r²SCAN+U single point with Bader charges (32 atoms, 112 k-points, spin-polarised): 2.0 min on 16 vCPUs (AMD EPYC)."]}}